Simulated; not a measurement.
{"formula": "SrNb2O4", "space_group": "Pbcm", "property": "large polarons", "method": {"name": "r²SCAN, by Fröhlich's model and Feynman's solution of it, from the band masses, the Born charges and the vibrations at Γ", "program": "dft", "known_error": "In our tests on six simple semiconductors and halides, the electrons' coupling lay within 20% of the value that follows from measurements in five (listed by Devreese, arXiv:cond-mat/0004497) and was half of it in CuCl (whose measured phonon we took from memory), and holes, edges of d or f bands and compounds of Pb, Bi or Po weren't tested."}, "notes": ["Masses are in electron masses, at the polar phonons' energy from each band edge, and α is the Fröhlich coupling. The model leaves out short-range forces, which can trap a carrier whatever its α.", "Here k is in the reciprocal vectors of the cell that is given.", "The remaining notes are on the crystal's structure and ground state.", "The gap in r²SCAN is typically 20 to 30% too narrow, by our tests."], "caution": "Some of these results are doubtful; see the notes after them.", "values": {"electron_frohlich_coupling": null, "electron_polaron_binding_meV": null, "electron_polaron_mass_m_e": null, "hole_frohlich_coupling": 0.692, "hole_polaron_binding_meV": 32, "hole_polaron_mass_m_e": 0.73, "mean_longitudinal_polar_phonon_meV": 45}, "structure": {"cell": {"a": 5.092, "b": 12.537, "c": 5.879}, "sites": [["Sr", "4d", 0.1987, 0.0036, 0.25], ["Nb", "4c", 0.3454, 0.25, 0], ["Nb", "4d", 0.1572, 0.7472, 0.25], ["O", "4d", 0.4876, 0.6461, 0.25], ["O", "4d", 0.4886, 0.8507, 0.25], ["O", "8e", 0.0093, 0.1445, 0.5044]], "relaxed_in": "r²SCAN", "starting_structure": "a calculated one from the Materials Project"}, "ground_state": {"method": "r²SCAN", "program": "dft", "energy_above_hull_meV_per_atom": 0, "magnetic_order": "none"}, "notes_on_the_results": {"notes": ["ε∞ is 7.86 and ε₀ is 11.7, and 1/ε∞ − 1/ε₀, as a mean over directions, is 0.0468. The longitudinal polar modes that screen most lie between 16 and 84 meV. One mean stands for them only roughly.", "Electrons, at a point near k = (0, 0, 0.29): the conductivity mass is 0.90, and α uses ⟨√m⟩² = 0.98. Summed over the polar modes, α is 0.81, and with a mean phonon of 46 meV the length √(ħ/2mω) is 9.2 Å. The polaron is bound by 37.6 meV, and its mass is 1.1. With the band's anisotropy, the coupling is taken to add to the polaron's mass as α = 0.93 would in a round band. By direction and band, the masses run from about 0.54 to 2.3 or more, so one mass stands for them only roughly. None of these numbers for the electrons counts as a value, since in r²SCAN another valley at a point near k = (0.21, 0, 0.16), or a flat stretch of the band, lies within 0.05 eV of their edge, and the model leaves that out.", "Holes, at Γ: the conductivity mass is 0.65, and α uses ⟨√m⟩² = 0.65. Summed over the polar modes, α is 0.69, and with a mean phonon of 46 meV the length √(ħ/2mω) is 11.3 Å. The polaron is bound by 31.8 meV, and its mass is 0.73.", "With so narrow a calculated gap, ε∞ and a light band's mass can be far off, and the polarons' values with them."]}, "run_times": {"this_property": ["r²SCAN DFPT Γ-point phonons, permittivity and Born charges with their ground state (28 atoms, 48 k-points, further k-points of its own for the field's response): 2.4 min on 16 vCPUs (AMD EPYC).", "r²SCAN single point with band energies, 2 runs (28 atoms, 24 k-points): 15 s (bands at 106 k-points) and 16 s (bands at 56 k-points) on 16 vCPUs (AMD EPYC).", "r²SCAN single point with band energies, 3 runs (28 atoms, 24 k-points): from 19 s (bands at 1 k-point) to 20 s (bands at 10 k-points) on 4 vCPUs (AMD EPYC), summing to 58 s.", "Together these used 51 vCPU-minutes."]}}